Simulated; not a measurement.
{"formula": "Ca2Cu3AgGa4", "space_group": "P-4m2", "property": "plasma frequency and Fermi velocity", "method": {"name": "r²SCAN", "program": "The DFT code and BoltzTraP2 26.3.1", "known_error": "In our tests on 28 metals, its plasma frequencies missed the measured ones by 13% in the median and were mostly too high, most of all in the magnets Fe and FeSn, at 1.7 and 2.6 times the measured."}, "notes": ["BoltzTraP2 interpolated the bands from 1768 irreducible k-points. The sums over the Fermi surface are at 300 K, without spin–orbit coupling. The plasma frequency is Drude's, unscreened. All electrons are taken to have one mean free path λ, which isn't calculated. Correlations that make electrons heavier are left out."], "values": {"plasma_frequency_eV": 6.4, "rms_fermi_velocity_1e5_m_per_s": 8.06, "resistivity_times_mean_free_path_1e-16_ohm_m2": 9.97, "lowest_plasma_frequency_eV": 5.66, "highest_plasma_frequency_eV": 6.74, "resistivity_times_mean_free_path_along_best_axis_1e-16_ohm_m2": 8.75, "resistivity_times_mean_free_path_along_worst_axis_1e-16_ohm_m2": 13.8}, "structure": {"cell": {"a": 4.121, "c": 10.633}, "sites": [["Ca", "2g", 0, 0.5, 0.2576], ["Cu", "1a", 0, 0, 0], ["Cu", "2g", 0, 0.5, 0.6295], ["Ag", "1b", 0.5, 0.5, 0], ["Ga", "1c", 0.5, 0.5, 0.5], ["Ga", "1d", 0, 0, 0.5], ["Ga", "2g", 0, 0.5, 0.8567]], "relaxed_in": "r²SCAN", "starting_structure": "a calculated one from the Alexandria database"}, "ground_state": {"method": "r²SCAN", "program": "dft", "energy_above_hull_meV_per_atom": 46, "magnetic_order": "none"}, "notes_on_the_results": {"notes": ["The plasma frequency is 6.74 eV in the ab plane and 5.66 along c, with a root mean square of 6.40. On their own k-mesh, these sums have 0.44 states per eV and atom at the Fermi level.", "The resistivity times λ is 8.75 × 10⁻¹⁶ Ω m² in the ab plane and 13.8 along c, with a harmonic mean of 9.97."]}, "run_times": {"this_property": ["r²SCAN single point with band energies (10 atoms, 256 k-points, bands at 50 k-points): 30 s on 4 vCPUs (AMD EPYC).", "r²SCAN single point with band energies, 9 runs (10 atoms, 256 k-points): from 19 s (bands at 126 k-points) to 39 s (bands at 320 k-points) on 16 vCPUs (AMD EPYC), summing to 4.5 min.", "BoltzTraP2, band interpolation and Boltzmann transport, 5 runs (10 atoms, 8 bands): from 8 s (50 irreducible k-points) to 35 s (1,768 irreducible k-points) on 4 vCPUs (AMD EPYC), summing to 81 s.", "Together these used 80 vCPU-minutes."]}}